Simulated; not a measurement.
{"formula": "Mg4Te3Se", "space_group": "R3m", "property": "Seebeck coefficient against doping and temperature", "of": {"carriers": "electrons"}, "method": {"name": "Boltzmann equation at a constant relaxation time, on r²SCAN's bands with spin–orbit coupling and without rVV10", "program": "The DFT code and BoltzTraP2 26.3.1", "known_error": "In our only tests with gaps over 1 eV in r²SCAN, on three oxides and TiCoSb, whose gaps reach 2.2 eV, it fell short of all 14 measured coefficients, typically by a third. Our checks add no k-points between the lines that a note describes, so a value can occasionally be off by several times what they show, above all where many bands cross near an edge, as in a supercell."}, "notes": ["Each mass is that of one parabolic band with as many electrons and the same conductivity or Seebeck coefficient.", "The values without an axis are for grains of all orientations side by side.", "While one sign of carrier conducts, the coefficient depends on how the relaxation time changes with energy, and not on its length. The second set of values has scattering in proportion to the density of states, which in doped crystals missed measurements by more, nearly always falling short, and sometimes had the wrong sign.", "Doping only moves the Fermi level in the static crystal's bands, which is crude at 10²¹ per cm³. Phonon drag and polarons are left out, and whether the crystal can be so doped or so heated isn't calculated.", "The remaining notes are on the crystal's structure and ground state.", "The gap in r²SCAN+rVV10 is typically 20 to 30% too narrow, by our tests.", "With spin–orbit coupling a gap in r²SCAN+rVV10 is usually too narrow, so it needn't be nearer the real one than the gap without."], "caution": "Some of these results are doubtful; see the notes after them.", "values": {"net_doping_per_cm3": [1e+18, 1e+19, 1e+20, 1e+21], "seebeck_coefficient_microvolt_per_K": {"300 K": [-309, -133, -36, null], "600 K": [-401, -212, -78, null], "900 K": [-464, -272, -125, null]}, "seebeck_coefficient_with_scattering_by_density_of_states_microvolt_per_K": {"300 K": [-261, -93, -7, null], "600 K": [-346, -158, -21, null], "900 K": [-396, -203, -42, null]}, "seebeck_coefficient_by_axis_microvolt_per_K": {"a": {"300 K": [-310, -134, -41, null], "600 K": [-406, -217, -86, null], "900 K": [-472, -280, -134, null]}, "c": {"300 K": [-306, -129, -20, null], "600 K": [-390, -200, -50, null], "900 K": [-443, -249, -96, null]}}, "conductivity_over_relaxation_time_1e18_per_ohm_m_s": {"300 K": [0.11, 1.1, 8.5, null], "600 K": [0.11, 1.0, 8.2, null], "900 K": [0.096, 0.93, 7.7, null]}, "conductivity_over_relaxation_time_by_axis_1e18_per_ohm_m_s": {"a": {"300 K": [0.12, 1.1, 9.6, null], "600 K": [0.11, 1.1, 9.4, null], "900 K": [0.1, 1.0, 9.0, null]}, "c": {"300 K": [0.11, 1.0, 6.4, null], "600 K": [0.095, 0.91, 5.8, null], "900 K": [0.081, 0.77, 5.3, null]}}, "fermi_level_above_the_conduction_band_bottom_eV": {"300 K": [-0.03, 0.06, 0.28, null], "600 K": [-0.11, 0.02, 0.27, null], "900 K": [-0.22, -0.03, 0.24, null]}, "conductivity_mass_in_electron_masses": {"300 K": [0.25, 0.26, 0.33, null], "600 K": [0.27, 0.28, 0.34, null], "900 K": [0.29, 0.3, 0.36, null]}, "seebeck_mass_in_electron_masses": {"300 K": [0.24, 0.24, 0.26, null], "600 K": [0.24, 0.25, 0.29, null], "900 K": [0.26, 0.27, 0.34, null]}, "highest_power_factor_over_relaxation_time_1e10_W_per_m_K2_s": {"300 K": 3.3, "600 K": 12, "900 K": 24}, "doping_at_that_power_factor_per_cm3": {"300 K": 3e+20, "600 K": 4e+20, "900 K": 4e+20}, "seebeck_coefficient_at_that_power_factor_microvolt_per_K": {"300 K": -39, "600 K": -71, "900 K": -97}, "with_a_coefficient_of_at_least_100_microvolt_per_K": {"highest_power_factor_over_relaxation_time_1e10_W_per_m_K2_s": {"300 K": 1.9, "600 K": 5.3, "900 K": 22}, "doping_at_that_power_factor_per_cm3": {"300 K": 1e+19, "600 K": 3e+19, "900 K": 4e+20}, "seebeck_coefficient_at_that_power_factor_microvolt_per_K": {"300 K": -135, "600 K": -134, "900 K": -100}}, "gap_of_these_bands_eV": 2.36}, "structure": {"cell": {"a": 4.46, "c": 43.801}, "sites": [["Mg", "3a", 0, 0, 0], ["Mg", "3a", 0, 0, 0.247], ["Mg", "3a", 0, 0, 0.4941], ["Mg", "3a", 0, 0, 0.741], ["Te", "3a", 0, 0, 0.1835], ["Te", "3a", 0, 0, 0.4305], ["Te", "3a", 0, 0, 0.9364], ["Se", "3a", 0, 0, 0.6824]], "relaxed_in": "r²SCAN+rVV10", "starting_structure": "a calculated one from the Alexandria database"}, "ground_state": {"method": "r²SCAN+rVV10", "program": "dft", "energy_above_hull_meV_per_atom": 26, "magnetic_order": "none"}, "notes_on_the_results": {"notes": ["The bands have a gap of 2.36 eV, against a gap of 2.62 eV without spin–orbit coupling.", "The sums count the calculated bands' states within 1.2 eV of the band edges, with BoltzTraP2's limit on the Fermi function's argument (fd._FD_XMAX) set to 60. For the second set, our script finds the mean squared velocity at each energy in bins of 0.005 meV, on up to eight randomly shifted k-meshes.", "BoltzTraP2 interpolated the bands from 413 k-points that symmetry leaves distinct, and misses further points near the edges by about 1 meV. The crystal's lattice planes lie up to 14.6 Å apart, so each k-point near a band edge was put on a line of 16 across the zone, at right angles to those planes. As a check, the sums were repeated with lines of half as many, and with a Fourier series that is smoother from one line to the next, each time with other random shifts. That changes the given tables of Seebeck coefficients and conductivities by 1% or less, with a coefficient's size taken as at least 86 μV/K and at most 500.", "A null Seebeck coefficient at one doping is where the Fermi level would lie over 0.5 eV beyond the gap, which wasn't calculated.", "The highest power factor is sought among the dopings of 10¹⁷ to 10²¹ per cm³ that give the coefficient the carriers' own sign, and leave the Fermi level within 0.5 eV of the gap. At 300, 600 and 900 K it is still rising at one of those limits. At 300, 600 and 900 K its coefficient is under 100 μV/K in size, so the carriers' own conduction of heat would leave a poor thermoelectric.", "The remaining notes are on the crystal's structure and ground state.", "Another structure of this formula, one from the Materials Project in space group P-4m2, lies 7 meV per atom below the crystal."]}, "run_times": {"this_property": ["r²SCAN single point, 2 runs (8 atoms): 7 s (49 k-points) and 14 s (169 k-points) on 4 vCPUs (AMD EPYC).", "r²SCAN single point with band energies, 2 runs (8 atoms, 49 k-points): 9 s (bands at 8 k-points) and 15 s (bands at 41 k-points) on 4 vCPUs (AMD EPYC).", "r²SCAN+SOC single point with band energies, 3 runs (8 atoms, 49 k-points): from 11 s (bands at 21 k-points) to 18 s (bands at 40 k-points) on 16 vCPUs (AMD EPYC), summing to 45 s.", "r²SCAN+SOC single point with band energies, 2 runs (8 atoms, 49 k-points): 4.2 min (bands at 179 k-points) and 4.3 min (bands at 180 k-points) on 4 vCPUs (Intel Xeon).", "BoltzTraP2, band interpolation and Boltzmann transport, 3 runs (8 atoms, 18 bands): from 28 s (213 irreducible k-points) to 41 s (413 irreducible k-points) on 4 vCPUs (AMD EPYC), summing to 1.8 min.", "Together these used 56 vCPU-minutes."]}}